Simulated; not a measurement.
{"material": "amorphous SiO₂/largely crystalline HfO₂ with an oxide layer of 50% Ce and 50% Dy", "family": "dipole layers between amorphous silica and largely crystalline hafnia", "design": {"dopant": "Ce", "codopant": "Dy", "share": 50}, "added_cations_1e14_per_cm2": {"Ce": 3.63, "Dy": 3.63}, "method": "Learned potentials made this structure. NEP89 quenched the two films, and PET-MAD relaxed them, and then, with every mass set to 25 u, melted the middle of the stack at 5000 K, held it at 3200 K for 4.5 ps, cooled it to 1400 K in 9 ps and then to 100 K, and relaxed it. r²SCAN in our DFT code at 500 eV (PAW, Γ point, dipole correction) then relaxed it for up to 12 steps, towards 0.12 eV/Å. Atoms tagged 0 stayed where the potentials put them, and those tagged 2 moved as one body. The undoped stacks' and crystalline oxides' values were calculated beforehand in our DFT code, with the same PAW files. A threshold shift is the vacuum step of a blank, which is the same stack with a layer of HfO₂, less this stack's. The learned potential is poor for open 4f shells, so it melted Y in place of Dy, and only the DFT relaxation tells the two apart. There Dy is trivalent, with its 4f electrons held in the core, so their levels are left out of the gap.", "check_against_measurements": "This method missed its check: for six elements, differences between mean shifts were 0.32 V off, where 0.25 was allowed and predicting no change gives 0.44. That supports a large change's direction, and not its size. The other quantities are unchecked. No measured shift was compared for Ce. Measured with Dy alone, in other stacks: about −0.25 V from a 1 nm cap, of which an unknown share reached the interface (Van Elshocht et al., Journal of Vacuum Science and Technology B 27, 209, 2009).", "limits": "There is no silicon channel, gate metal or fixed charge, and the layer was put at the interface by hand. The potentials have no explicit long-range electrostatics. PET-MAD's energies favour large dipoles more than r²SCAN's do, so it probably exaggerates differences between layers. The slab's free faces can set its gap. The melt's height is fixed by an assumed volume for each oxide, which the added thickness mostly repeats.", "note": "This is one small glass. Its step scatters from glass to glass by 0.6 to 1.2 V, depending on the layer, so only the mean of many is a prediction. A state's shares are as our DFT code divides it among the atoms, and another division would give other shares.", "caution": "Some of these results are doubtful; see the notes after them.", "zero_of_the_shifts": "The blank only adds HfO₂ to HfO₂, which should shift nothing, yet its vacuum step lies 0.26 ± 0.05 V from that of the stack with no layer, for an unknown cause. So the zero of these shifts is unsure by about that much, and those from the blank were mostly more negative than the measured ones.", "threshold_shift_of_all_cells_V": {"mean": -0.493, "standard_error": 0.064, "cells": 121, "mean_from_the_stack_with_no_layer": -0.224}, "r2SCAN": {"vacuum_step_hafnia_less_silica_eV": -0.716, "slab_gap_eV": 0.984, "highest_filled_state_shares": {"Si": 0.0, "O": 0.95, "Hf": 0.04, "Dy": 0.0, "Ce": 0.0}, "lowest_empty_state_shares": {"Si": 0.0, "O": 0.03, "Hf": 0.0, "Dy": 0.0, "Ce": 0.97}, "threshold_shift_V": -1.15, "largest_force_left_eV_per_angstrom": 0.083, "dopants": {"Ce": {"effective_coordination_number": 4.89, "oxygen_bond_angstrom": 2.229, "share_of_its_oxygens_on_Si": 0.68, "share_of_its_oxygens_on_Hf": 0.47}, "Dy": {"effective_coordination_number": 5.61, "oxygen_bond_angstrom": 2.249, "share_of_its_oxygens_on_Si": 0.38, "share_of_its_oxygens_on_Hf": 0.67}}, "Si_O_Si_bridges": 37, "oxygens_on_one_Si": 21, "O_O_bonds": 0}, "structure_from_the_learned_potentials": {"cell_angstrom": [10.5, 10.5, 29.0], "elements": "Si O O O O Si O Si O O O O O O O O Si O O O O Si Si O Si Si Si Si O O O O O O O O O Si O O O Si Si O O O Si O Si Si Si Si O O Si O O O O O O O Si Si O O Si Si O Si O O O O O O O Hf O O O O O O Hf Hf Hf Hf Hf Hf Hf O O Hf Hf Hf Hf Hf Hf Hf Hf Hf Hf O O O O O Hf O O O Hf O O Hf O O O O O O O O O O O O O Hf O O Hf O O O O O Hf O O O O O O O Dy O Ce O Dy Ce O O O O Ce Dy O O Dy O O O O Ce", "tags": "0000011001100101111111111000100010000001101111100111010010010100111111102211121211121211122221211111122122122111212211122212221222112222111221121111111111111111111111", "positions_angstrom": [[9.438, 1.567, 7.154], [3.667, 6.087, 7.314], [10.252, 8.343, 5.534], [7.912, 2.169, 7.307], [0.241, 3.894, 8.436], [0.48, 7.826, 12.024], [9.549, 0.493, 14.676], [0.986, 3.529, 7.062], [6.335, 0.138, 7.069], [6.154, 6.16, 11.753], [1.656, 3.868, 12.271], [3.45, 8.221, 8.837], [4.907, 9.695, 5.177], [1.305, 2.005, 10.51], [9.073, 8.654, 8.033], [3.509, 5.573, 11.527], [1.927, 5.289, 11.495], [4.548, 0.872, 10.895], [1.373, 5.484, 9.994], [7.397, 9.312, 12.957], [0.933, 6.26, 12.382], [6.066, 7.393, 10.644], [10.409, 1.659, 15.524], [4.58, 6.268, 13.827], [10.343, 5.043, 9.516], [6.342, 1.71, 7.424], [2.511, 9.424, 8.247], [1.383, 8.343, 5.737], [2.318, 1.204, 12.835], [2.467, 2.821, 7.185], [5.47, 8.047, 7.117], [5.261, 2.635, 6.608], [10.191, 6.006, 14.987], [9.355, 0.16, 6.374], [1.267, 4.969, 6.388], [10.402, 2.577, 6.298], [9.43, 6.233, 8.774], [3.481, 10.419, 5.589], [10.253, 1.352, 8.548], [1.762, 10.243, 9.396], [5.389, 6.652, 9.344], [2.72, 5.62, 6.067], [6.158, 3.34, 13.977], [9.582, 4.584, 10.892], [5.956, 1.947, 8.978], [5.205, 8.498, 11.443], [4.843, 5.453, 12.439], [7.583, 8.795, 5.789], [6.082, 9.27, 6.254], [5.936, 1.357, 10.445], [1.36, 2.234, 12.118], [9.028, 7.688, 9.39], [2.229, 6.995, 5.304], [10.034, 0.055, 10.858], [9.071, 9.065, 6.445], [2.196, 9.582, 5.019], [9.145, 8.363, 15.946], [1.453, 8.596, 7.343], [3.56, 4.339, 5.401], [7.554, 7.828, 10.091], [3.37, 10.364, 7.229], [10.082, 7.869, 10.646], [4.518, 7.212, 8.126], [3.714, 2.834, 6.088], [7.382, 8.892, 18.045], [1.35, 1.085, 15.978], [5.491, 0.569, 14.876], [9.374, 7.39, 14.64], [7.723, 3.631, 13.617], [0.539, 0.763, 9.818], [6.046, 1.693, 13.874], [3.457, 1.497, 5.158], [0.308, 9.796, 21.955], [3.812, 2.022, 22.163], [9.213, 3.39, 20.315], [4.814, 1.156, 16.191], [2.089, 0.699, 20.276], [7.311, 0.55, 23.544], [5.513, 3.461, 20.28], [7.307, 9.796, 21.956], [5.444, 7.351, 16.207], [7.942, 6.809, 14.136], [2.058, 5.94, 19.916], [5.559, 6.956, 23.974], [7.282, 4.841, 19.82], [3.81, 0.548, 23.542], [0.786, 4.94, 16.359], [7.252, 10.05, 19.805], [0.325, 10.02, 19.893], [2.059, 8.387, 22.439], [9.06, 3.14, 22.459], [9.058, 4.514, 23.928], [2.061, 1.7, 23.979], [5.662, 7.404, 18.398], [5.56, 8.386, 22.439], [1.994, 2.191, 18.801], [3.888, 4.832, 19.862], [9.021, 2.137, 18.701], [8.311, 10.207, 16.494], [2.053, 7.368, 18.433], [3.74, 10.037, 19.822], [7.309, 5.806, 23.554], [3.809, 5.807, 23.553], [7.435, 0.823, 18.073], [9.059, 6.955, 23.974], [5.558, 9.761, 23.906], [9.256, 1.561, 16.708], [2.057, 4.514, 23.928], [5.56, 3.138, 22.46], [10.423, 3.272, 15.165], [3.443, 0.91, 18.224], [2.007, 3.437, 20.356], [0.309, 5.806, 23.552], [2.464, 4.181, 15.728], [3.807, 4.546, 21.974], [0.31, 0.55, 23.542], [9.05, 8.688, 20.266], [0.421, 3.584, 18.117], [9.074, 5.886, 20.038], [0.308, 4.548, 21.973], [5.559, 4.515, 23.928], [7.31, 4.548, 21.973], [2.106, 8.629, 20.278], [0.31, 2.025, 22.164], [9.062, 9.759, 23.907], [2.058, 6.956, 23.972], [3.657, 3.56, 18.286], [3.81, 7.27, 22.157], [0.308, 7.269, 22.156], [9.06, 8.385, 22.439], [3.59, 8.845, 18.069], [8.942, 0.68, 20.111], [2.061, 3.139, 22.459], [9.06, 1.698, 23.981], [7.309, 7.269, 22.156], [7.311, 2.024, 22.165], [3.963, 6.243, 18.229], [7.419, 3.43, 18.389], [0.282, 4.838, 19.847], [5.562, 1.699, 23.981], [2.06, 9.761, 23.908], [5.566, 8.628, 20.124], [2.127, 6.635, 16.451], [3.805, 9.795, 21.954], [6.742, 10.123, 15.368], [5.581, 5.989, 20.034], [3.478, 9.953, 12.105], [5.509, 0.638, 19.857], [6.138, 7.957, 14.105], [10.063, 8.201, 13.361], [9.083, 7.421, 18.433], [4.076, 5.442, 16.027], [0.339, 1.063, 18.582], [7.28, 1.355, 11.224], [1.796, 8.687, 11.96], [10.283, 2.221, 12.649], [8.746, 0.288, 12.552], [5.502, 2.195, 18.272], [4.429, 9.965, 14.26], [0.488, 8.767, 18.273], [3.051, 10.35, 16.377], [5.23, 3.912, 12.743], [7.236, 6.209, 18.203], [5.636, 3.926, 15.378], [0.305, 6.076, 18.068], [9.609, 4.311, 13.068]]}, "structure_after_r2SCAN": {"cell_angstrom": [10.5, 10.5, 29.0], "elements": "Si O O O O Si O Si O O O O O O O O Si O O O O Si Si O Si Si Si Si O O O O O O O O O Si O O O Si Si O O O Si O Si Si Si Si O O Si O O O O O O O Si Si O O Si Si O Si O O O O O O O Hf O O O O O O Hf Hf Hf Hf Hf Hf Hf O O Hf Hf Hf Hf Hf Hf Hf Hf Hf Hf O O O O O Hf O O O Hf O O Hf O O O O O O O O O O O O O Hf O O Hf O O O O O Hf O O O O O O O Dy O Ce O Dy Ce O O O O Ce Dy O O Dy O O O O Ce", "tags": "0000011001100101111111111000100010000001101111100111010010010100111111102211121211121211122221211111122122122111212211122212221222112222111221121111111111111111111111", "positions_angstrom": [[9.438, 1.567, 7.154], [3.667, 6.087, 7.314], [10.252, 8.343, 5.534], [7.912, 2.169, 7.307], [0.241, 3.894, 8.436], [0.581, 7.934, 11.911], [9.861, 0.608, 14.566], [0.986, 3.529, 7.062], [6.335, 0.138, 7.069], [6.214, 6.249, 11.717], [1.728, 3.954, 12.181], [3.45, 8.221, 8.837], [4.907, 9.695, 5.177], [1.384, 2.081, 10.43], [9.073, 8.654, 8.033], [3.573, 5.661, 11.445], [1.993, 5.369, 11.403], [4.694, 1.08, 11.059], [1.429, 5.537, 9.9], [7.537, 9.36, 12.763], [1.004, 6.356, 12.276], [6.109, 7.452, 10.591], [10.634, 1.871, 15.367], [4.646, 6.398, 13.752], [10.391, 5.08, 9.473], [6.342, 1.71, 7.424], [2.511, 9.424, 8.247], [1.383, 8.343, 5.737], [2.333, 1.27, 12.771], [2.467, 2.821, 7.185], [5.47, 8.047, 7.117], [5.261, 2.635, 6.608], [10.35, 6.177, 14.838], [9.355, 0.16, 6.374], [1.267, 4.969, 6.388], [10.402, 2.577, 6.298], [9.43, 6.233, 8.774], [3.481, 10.419, 5.589], [10.253, 1.352, 8.548], [1.815, 10.29, 9.382], [5.419, 6.665, 9.326], [2.72, 5.62, 6.067], [6.27, 3.463, 13.882], [9.661, 4.636, 10.856], [5.929, 1.955, 8.961], [5.258, 8.585, 11.355], [4.888, 5.559, 12.386], [7.583, 8.795, 5.789], [6.082, 9.27, 6.254], [6.052, 1.484, 10.463], [1.41, 2.324, 12.038], [9.06, 7.701, 9.366], [2.229, 6.995, 5.304], [10.158, 0.105, 10.871], [9.071, 9.065, 6.445], [2.196, 9.582, 5.019], [9.246, 8.506, 15.761], [1.453, 8.596, 7.343], [3.56, 4.339, 5.401], [7.597, 7.855, 10.058], [3.37, 10.364, 7.229], [10.154, 7.936, 10.561], [4.518, 7.212, 8.126], [3.714, 2.834, 6.088], [7.568, 9.133, 17.818], [1.581, 1.408, 15.897], [5.713, 0.687, 14.694], [9.492, 7.524, 14.485], [7.817, 3.784, 13.509], [0.608, 0.818, 9.791], [6.196, 1.828, 13.68], [3.457, 1.497, 5.158], [0.517, 10.05, 21.693], [4.021, 2.276, 21.901], [9.421, 3.651, 20.054], [5.075, 1.283, 16.013], [2.292, 0.955, 20.006], [7.52, 0.804, 23.282], [5.709, 3.715, 20.004], [7.516, 10.049, 21.695], [5.681, 7.58, 15.99], [8.11, 6.87, 13.942], [2.262, 6.196, 19.693], [5.768, 7.21, 23.713], [7.489, 5.086, 19.572], [4.02, 0.802, 23.28], [0.99, 5.156, 16.178], [7.439, 10.31, 19.573], [0.513, 10.274, 19.638], [2.268, 8.641, 22.177], [9.269, 3.394, 22.197], [9.267, 4.768, 23.666], [2.27, 1.954, 23.717], [5.881, 7.649, 18.197], [5.769, 8.64, 22.177], [2.182, 2.433, 18.526], [4.1, 5.085, 19.621], [9.195, 2.387, 18.472], [8.528, 10.419, 16.327], [2.255, 7.62, 18.227], [3.943, 10.308, 19.576], [7.518, 6.06, 23.292], [4.018, 6.061, 23.291], [7.623, 1.063, 17.829], [9.268, 7.209, 23.712], [5.767, 10.015, 23.644], [9.419, 1.828, 16.476], [2.266, 4.768, 23.666], [5.77, 3.392, 22.198], [10.615, 3.47, 14.935], [3.655, 1.185, 17.979], [2.224, 3.685, 20.076], [0.518, 6.06, 23.29], [2.632, 4.345, 15.49], [4.016, 4.8, 21.712], [0.519, 0.804, 23.28], [9.265, 8.944, 19.997], [0.624, 3.846, 17.858], [9.275, 6.142, 19.795], [0.517, 4.802, 21.711], [5.768, 4.768, 23.666], [7.519, 4.802, 21.711], [2.306, 8.882, 20.01], [0.519, 2.279, 21.902], [9.271, 10.013, 23.645], [2.267, 7.21, 23.711], [3.875, 3.868, 17.982], [4.019, 7.524, 21.896], [0.518, 7.523, 21.894], [9.269, 8.639, 22.178], [3.786, 9.104, 17.812], [9.115, 0.942, 19.882], [2.27, 3.392, 22.197], [9.27, 1.952, 23.719], [7.518, 7.523, 21.894], [7.52, 2.278, 21.903], [4.166, 6.526, 18.032], [7.613, 3.68, 18.137], [0.484, 5.094, 19.612], [5.771, 1.953, 23.72], [2.27, 10.015, 23.646], [5.762, 8.89, 19.884], [2.348, 6.779, 16.251], [4.014, 10.049, 21.692], [7.035, 10.319, 15.101], [5.798, 6.252, 19.814], [3.577, 10.052, 12.058], [5.704, 0.903, 19.598], [6.292, 8.051, 13.974], [10.179, 8.357, 13.23], [9.282, 7.658, 18.197], [4.238, 5.547, 15.922], [0.507, 1.338, 18.371], [7.464, 1.478, 11.098], [1.913, 8.76, 11.838], [10.332, 2.339, 12.539], [8.862, 0.394, 12.52], [5.708, 2.444, 18.005], [4.623, 10.087, 14.126], [0.694, 9.049, 17.992], [3.249, 10.58, 16.183], [5.276, 4.025, 12.701], [7.434, 6.443, 17.959], [5.813, 3.999, 15.322], [0.516, 6.345, 17.855], [9.71, 4.466, 13.007]]}, "notes_on_the_results": {"known_limit": "Where our DFT code holds a lanthanide's 4f shell in the core, it uses pslibrary's PAW files with an added f projector. That projector was set by agreement with VASP, so a repeat in VASP isn't wholly independent. "}, "run_times": ["melt and quench of 2 cells with the learned potential PET-MAD, 64 runs (166 atoms): 2,069 to 6,482 s each on 4 vCPUs (AMD EPYC, Intel Xeon).", "r²SCAN relaxation in our DFT code, 128 runs (166 atoms): 449 to 12,205 s each on 16 vCPUs (AMD EPYC, Intel Xeon).", "HSE06 single point in our DFT code, 3 runs (166 atoms): 586 to 864 s each on 16 vCPUs (AMD EPYC, Intel Xeon)."]}